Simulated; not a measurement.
{"formula": "AgMg2GaSe4", "space_group": "I-42m", "property": "second-order optical susceptibility", "method": {"name": "r²SCAN perturbation theory to third order, for the electrons at low frequency with the ions held, on the structure from r²SCAN+rVV10", "program": "The DFT code, with our own scripts for the figures over directions", "known_error": "The error of these figures isn't known, since our tests against measurement counted no such run."}, "notes": ["The response has local fields but no excitons, and keeps r²SCAN's own gap, which is about 2.0 eV on its k-mesh, though a mesh can miss the band edges.", "The remaining notes are on the crystal's structure and ground state.", "r²SCAN+rVV10 puts Cu's and Ag's filled d levels too high, so such a compound's gap is typically 0.6 to 1.1 eV too narrow, and can close."], "caution": "Some of these results are doubtful; see the notes after them.", "values": {"powder_d_pm_per_V": null, "largest_d_with_pump_and_harmonic_polarised_alike_pm_per_V": null}, "structure": {"cell": {"a": 5.985, "c": 11.283}, "sites": [["Ag", "2a", 0, 0, 0], ["Mg", "4d", 0, 0.5, 0.25], ["Ga", "2b", 0, 0, 0.5], ["Se", "8i", 0.2322, 0.2322, 0.3769]], "relaxed_in": "r²SCAN+rVV10", "starting_structure": "a calculated one, made by putting other elements into a structure from the Materials Project or the Crystallography Open Database and relaxing it with the learned potential PET-OMat"}, "ground_state": {"method": "r²SCAN+rVV10", "program": "dft", "energy_above_hull_meV_per_atom": 17, "magnetic_order": "none"}, "notes_on_the_results": {"notes": ["This run failed a check, so its figures are only in these notes, as calculated, and aren't given as values. The program's own bound on the numerical error of its third-order response, in r²SCAN, stayed over a quarter of the largest entry on the meshes that were tried.", "d = χ⁽²⁾/2 in pm/V, with x, y and z along a, b and c: d₁₄ = −10.6, and symmetry gives the rest.", "Kurtz and Perry's root mean square over orientations, as for a powder, is 8.94 pm/V. With the pump and its harmonic polarised alike, d reaches 12.2 pm/V, at θ = 55° from z and φ = 45° from x.", "The electrons' refractive index at low frequency is 2.375 for light polarised across c and 2.313 along it. Miller's ratio, the powder's d over the cube of the mean susceptibility of 4.54, is 0.095 pm/V.", "The k-points, the basis and the real-space grids leave an error of up to about 36% of the largest entry of χ⁽²⁾. That is the program's own bound, whose part from the k-points was 2 to 25 times the true error in our tests."]}, "run_times": {"this_property": ["r²SCAN DFPT Raman tensors and χ⁽²⁾ with their ground state, 2 runs (8 atoms, 6×6×6 k-mesh for the field's response in a reduced basis): 6.5 min (5×5×5 k-mesh) and 10 min (4×4×4 k-mesh) on 16 vCPUs."]}}